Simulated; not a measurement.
{"what": "The passage of one Ru atom through graphene with no defect, at 6% biaxial tension.", "series": ["Metals through graphene with no defect, at 6% biaxial tension (the metal changes)", "Ru through graphene with no defect, under biaxial tension (the strain changes)"], "method": "Plane-wave PAW DFT in our DFT code, with a smooth cutoff about 450 eV, Gaussian smearing of 0.05 eV, a dipole correction and a search for lower electronic states at each minimum and top. Structures, and every value that names no other method, are from r²SCAN+rVV10 on a shifted 2×2 k-mesh, at its own lattice constant. The values of HSE06+rVV10, rev-vdW-DF2, RPBE are single points at those structures, and not their own minima or saddles. HSE06's rVV10 has our DFT code's own fitted damping. RPBE has no dispersion. Each value under energies includes the change that r²SCAN+rVV10 gave on a shifted 4×4 k-mesh. The periodic cell is neutral, with one guest, and the sheet free-standing, with no substrate, metal film or field. Energies are static, with no zero-point or thermal terms, and with collinear spin and no spin–orbit coupling.", "search": "The learned potential PET-MAD-S 1.6 proposed the structures: it dropped the atom on up to ten spots of each face (or of one, where they're alike) and put it at 16 random places in the sheet, all within 2.3 Å of the cell's middle, and relaxed 4 ways through, of which 2 had their minima relaxed in DFT. The minima and tops given here were then relaxed in r²SCAN+rVV10, with every atom free and the cell fixed, the tops by a climbing elastic band. The atom was also dropped on any of the usual sites that those lacked in r²SCAN+rVV10 itself. The path is the lowest over all those hops, which may be joined through copies by symmetry. Hops that looked far lower than the highest weren't climbed. No path was tried on which the atom stays behind in place of one of the sheet's, so a lower route may exist.", "lab_check": "The barriers are unchecked, as we found no measured one for a metal's passage through a known opening. Against related measurements, mostly on supported sheets or bulk crystals, r²SCAN+rVV10 missed two of our marks. Taking a top under the free atom's energy plus 0.3 eV as passable, it gave 4 of 5 reported outcomes (3 of them inferred with DFT's help), but not the only one that was blocked, Au at bilayer silica. For K on graphene it gave a binding 46% (0.46 eV) stronger, and a height just over 7% lower, than those on graphite, against marks of 25% and 7%. It met our marks on 6 bond lengths in graphene's holes (1.2% off on average; 4 are EXAFS fits of N-doped carbon powders) and on adatoms' sites and magnetism (5 of 6 right, but not Co's site).", "known_errors": "The search can miss a lower path or minimum. A second one, with other random starts and twice the effort, moved 5 of 58 random cases' barriers by over 0.1 eV: one down by 0.4 eV (53%), and four up by 8 to 14%. Another learned potential led DFT to a barrier over 0.1 eV lower in 2 of 27 (by 4 to 5%), and to such a deeper minimum in 1 of 28 (by 7% of its binding). Cells about twice as large moved 10 barriers by 0.05 eV on average (1.5% of their mean, but 45% of the smallest), and their binding energies by up to 7%, though the cases that depend most on the k-mesh weren't among them. In 4 cases VASP, on the same structures, differed by up to 0.02 eV in the barrier (at most 8%) and up to 0.13 eV in the binding energy (29% of that one).", "definitions": "A minimum counts if the guest has pulled none of the sheet's atoms from its place, or else only where no other was found. A landing is the lowest such one that an atom dropped from that side relaxed into, which can lie within the sheet, or at which the proposed paths stopped at over 0.5 Å from the middle on that side, if the way from there has the same top. A barrier is the path's top over that landing, so it leaves out the energy to get away again afterwards. The binding energy is the free atom's and the empty sheet's, less that of the deepest minimum that counts, which needn't lie on the path. A height is over the sheet's middle plane, as that lies about the atom. The solid metal is hcp Ru.", "empty_sheet": {"cell": "C72", "unstrained_lattice_constant_A": 2.455, "faces_are_alike": true, "widest_straight_channel_radius_to_the_nuclei_A": 1.5, "buckling_A": 0.0, "cell_moment_muB": {"r²SCAN+rVV10": 0.0, "HSE06+rVV10": 0.0, "rev-vdW-DF2": 0.0, "RPBE": 0.0}, "work_function_of_the_upper_face_eV": 4.75}, "free_atom_moment_muB": {"r²SCAN+rVV10": 4.0, "HSE06+rVV10": 4.0, "rev-vdW-DF2": 4.0, "RPBE": 4.0}, "energies": {"barrier_from_above_eV": {"r²SCAN+rVV10": 3.36, "HSE06+rVV10": 3.39, "rev-vdW-DF2": 3.57, "RPBE": 4.28}, "binding_energy_eV": {"r²SCAN+rVV10": 2.22, "HSE06+rVV10": 2.13, "rev-vdW-DF2": 2.55, "RPBE": 1.68}, "top_over_the_free_atom_eV": {"r²SCAN+rVV10": 1.14, "HSE06+rVV10": 1.25, "rev-vdW-DF2": 1.02, "RPBE": 2.6}, "deepest_minimum_over_the_solid_metal_eV": {"r²SCAN+rVV10": 4.46}, "top_over_the_solid_metal_eV": {"r²SCAN+rVV10": 7.82}}, "agreement": {"barrier_from_above": "The 4 functionals span 0.92 eV (27% of r²SCAN+rVV10's value), and agree on the sign.", "binding_energy": "The 4 functionals span 0.87 eV (39% of r²SCAN+rVV10's value), and agree on the sign.", "top_over_the_free_atom": "The 4 functionals span 1.58 eV (139% of r²SCAN+rVV10's value), and agree on the sign."}, "rates": {"about": "log₁₀ of the passages a second of an atom at the upper landing, by Arrhenius's law with an assumed, and not calculated, attempt frequency of 10¹³ per second. It leaves out getting away on the far side, and the atom's leaving by easier ways.", "at_100_C": {"r²SCAN+rVV10": -32.4, "HSE06+rVV10": -32.8, "rev-vdW-DF2": -35.2, "RPBE": -44.8, "spread_in_decades": 12.4}, "at_400_C": {"r²SCAN+rVV10": -12.2, "HSE06+rVV10": -12.4, "rev-vdW-DF2": -13.7, "RPBE": -19.0, "spread_in_decades": 6.9}}, "landing_from_above": {"height_A": 1.63, "nearest_neighbours_A": {"C": [2.24, 2.24, 2.24, 2.24, 2.24, 2.24]}, "guest_hirshfeld_moment_muB": 1.72, "guest_bader_charge_e": 0.54, "largest_move_of_a_sheet_atom_A": 0.03, "cell_moment_muB": {"r²SCAN+rVV10": 2.0, "HSE06+rVV10": 2.0, "rev-vdW-DF2": 2.0, "RPBE": 2.0}, "work_function_of_the_upper_face_eV": 4.3}, "top_of_the_path": {"height_A": 0.0, "nearest_neighbours_A": {"C": [1.96, 1.96, 1.97, 1.97, 1.97, 1.97]}, "guest_hirshfeld_moment_muB": 0.98, "guest_bader_charge_e": 0.76, "sheet_bonds_opened": ["C–C from 1.50 to 2.56 Å", "C–C from 1.50 to 2.56 Å", "C–C from 1.50 to 2.54 Å"], "largest_move_of_a_sheet_atom_A": 0.59, "cell_moment_muB": {"r²SCAN+rVV10": 2.0, "HSE06+rVV10": 2.0, "rev-vdW-DF2": 2.0, "RPBE": 2.0}, "work_function_of_the_upper_face_eV": 4.76, "energy_of_bending_the_sheet_alone_eV": 9.22}, "path": {"about": "From above to below, in r²SCAN+rVV10, without the finer mesh. Energies count from the landing from above, and the images' include the smearing's entropy.", "steps": [{"minimum_eV": 0.0, "height_A": 1.63, "nearest_neighbours_A": {"C": [2.24, 2.24, 2.24, 2.24, 2.24, 2.24]}}, {"hop": "climbed", "top_eV": 2.78, "images_height_A": [1.63, 1.59, 1.29, 1.05, 0.97], "images_eV": [0.0, 1.0, 2.78, 2.23, 2.05], "images_cell_moment_muB": [2.0, 2.0, 0.0, 0.0, 0.0]}, {"minimum_eV": 2.05, "height_A": 0.97, "nearest_neighbours_A": {"C": [1.93, 1.93, 1.93, 1.93, 2.31, 2.31]}}, {"hop": "climbed", "top_eV": 3.37, "images_height_A": [0.97, 0.68, 0.55, 0.0, -0.61], "images_eV": [2.05, 3.22, 3.18, 3.37, 3.15], "images_cell_moment_muB": [0.0, 2.0, 2.0, 2.0, 2.0]}, {"minimum_eV": 3.15, "height_A": -0.61, "nearest_neighbours_A": {"C": [2.0, 2.0, 2.0, 2.0, 2.0, 2.01]}}, {"hop": "climbed", "top_eV": 3.27, "images_height_A": [-0.61, -0.61, -0.76, -0.9, -0.97], "images_eV": [3.15, 3.18, 3.27, 2.36, 2.07], "images_cell_moment_muB": [2.0, 2.0, 2.0, 0.0, 0.0]}, {"minimum_eV": 2.05, "height_A": -0.97, "nearest_neighbours_A": {"C": [1.93, 1.93, 1.93, 1.93, 2.31, 2.31]}}, {"hop": "a copy of another by symmetry", "top_eV": 2.78, "images_height_A": [-0.97, -1.05, -1.29, -1.59, -1.63], "images_eV": [2.05, 2.23, 2.78, 1.0, 0.0], "images_cell_moment_muB": [0.0, 0.0, 0.0, 2.0, 2.0]}, {"minimum_eV": 0.0, "height_A": -1.63, "nearest_neighbours_A": {"C": [2.24, 2.24, 2.24, 2.24, 2.24, 2.24]}}]}, "structures": {"about": "Cartesian positions in Å, from r²SCAN+rVV10, of the guest and of 24 of the sheet's atoms about its way.", "cell": [[15.612, 0.0, 0.0], [-7.806, 13.521, 0.0], [0.0, 0.0, 14.0]], "empty": ["C 0.00 1.50 0.00", "C 1.30 0.75 0.00", "C -1.30 3.76 0.00", "C 0.00 3.00 0.00", "C 2.60 -3.00 0.00", "C 1.30 -0.75 0.00", "C 2.60 -1.50 0.00", "C 2.60 1.50 0.00", "C 3.90 0.75 0.00", "C 1.30 3.76 0.00", "C 2.60 3.00 0.00", "C 3.90 -0.75 0.00", "C -3.90 0.75 0.00", "C -2.60 -3.00 0.00", "C -1.30 -3.76 0.00", "C -3.90 -0.75 0.00", "C -2.60 -1.50 0.00", "C -2.60 1.50 0.00", "C -1.30 0.75 0.00", "C -2.60 3.00 0.00", "C 0.00 -3.00 0.00", "C 1.30 -3.76 0.00", "C -1.30 -0.75 0.00", "C 0.00 -1.50 0.00"], "landing_from_above": ["Ru 0.00 0.00 1.62", "C 0.00 1.52 -0.02", "C 1.32 0.76 -0.02", "C -1.30 3.77 0.00", "C 0.00 3.04 0.00", "C 2.61 -3.01 0.01", "C 1.32 -0.76 -0.02", "C 2.63 -1.52 0.00", "C 2.63 1.52 -0.01", "C 3.91 0.76 -0.01", "C 1.30 3.77 0.00", "C 2.61 3.01 -0.01", "C 3.91 -0.76 0.00", "C -3.91 0.76 0.00", "C -2.61 -3.01 0.01", "C -1.30 -3.77 0.01", "C -3.91 -0.76 0.00", "C -2.63 -1.52 0.00", "C -2.63 1.52 0.00", "C -1.32 0.76 -0.02", "C -2.61 3.01 0.00", "C 0.00 -3.04 0.01", "C 1.30 -3.77 0.01", "C -1.32 -0.76 -0.02", "C 0.00 -1.52 -0.02"], "top_of_the_path": ["Ru 0.01 0.01 0.00", "C 0.35 1.93 -0.20", "C 1.50 1.27 -0.21", "C -1.31 3.84 -0.03", "C 0.07 3.27 -0.09", "C 2.72 -3.18 0.03", "C 1.49 -1.27 0.15", "C 2.79 -1.69 0.06", "C 2.80 1.70 -0.09", "C 3.98 0.79 -0.02", "C 1.39 3.95 -0.06", "C 2.73 3.18 -0.05", "C 3.98 -0.79 0.01", "C -4.11 0.77 0.02", "C -2.67 -3.06 0.02", "C -1.31 -3.84 0.03", "C -4.11 -0.77 0.02", "C -2.86 -1.57 0.03", "C -2.86 1.57 0.04", "C -1.84 0.66 0.11", "C -2.67 3.05 0.00", "C 0.07 -3.27 0.06", "C 1.39 -3.95 0.04", "C -1.84 -0.66 0.05", "C 0.35 -1.93 0.10"]}, "run_times": ["relaxation with r²SCAN+rVV10 in our DFT code (2 atoms): 4 s on 8 vCPUs (AMD EPYC).", "starting structures, relaxed by the learned potential PET-MAD-S 1.6 (72 atoms): 51 s on 4 vCPUs (AMD EPYC).", "r²SCAN+rVV10 relaxations in our DFT code, with searches for lower electronic states, 9 runs (72 to 73 atoms): 77 to 408 s each on 16 vCPUs (AMD EPYC, Intel Xeon).", "a search for resting places and paths, by the learned potential PET-MAD-S 1.6 (73 atoms): 581 s on 8 vCPUs (AMD EPYC).", "r²SCAN+rVV10 climbing elastic band in our DFT code, with a search for lower electronic states at its top, 4 runs (73 atoms): 892 to 1,739 s each on 16 vCPUs (AMD EPYC, Intel Xeon).", "single points in our DFT code, with searches for lower electronic states, by r²SCAN+rVV10, rev-vdW-DF2, RPBE, 4 runs (1 to 73 atoms): 30 to 695 s each on 16 vCPUs (AMD EPYC).", "HSE06+rVV10 single point in our DFT code, started from r²SCAN+rVV10's, with searches for lower electronic states, 4 runs (1 to 73 atoms): 23 to 41 s each on one H200.", "single points in our DFT code, with searches for lower electronic states, by r²SCAN+rVV10 (72 atoms): 174 s on 16 vCPUs (AMD EPYC).", "r²SCAN+rVV10 relaxation of the solid metal in our DFT code (2 atoms): 10 s on 8 vCPUs (AMD EPYC)."]}